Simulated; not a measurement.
{"formula": "RbMnAlTe3", "space_group": "Cmcm", "property": "band gap", "method": {"name": "HSE06, without phonons or spin–orbit coupling, but for the values that name the coupling", "program": "dft", "known_error": "In our tests on eight chalcogenides of divalent manganese, HSE06 missed the measured gap by 0.3 eV on average, and was about 1 eV too narrow in the one oxide."}, "notes": ["That is with the moments along c, and is only an estimate, since a magnet's band edges may be other states in the two methods.", "Coordinates of k are in the reciprocal axes of the conventional cell.", "The remaining notes are on the crystal's structure and ground state.", "r²SCAN+rVV10 can choose the wrong magnetic order, or give one to a crystal that really has none."], "structure": {"cell": {"a": 4.206, "b": 16.193, "c": 11.448}, "sites": [["Rb", "4c", 0, 0.2506, 0.25], ["Mn", "4a", 0, 0, 0], ["Al", "4c", 0, 0.5378, 0.25], ["Te", "4c", 0, 0.9356, 0.25], ["Te", "8f", 0, 0.3807, 0.5565]], "relaxed_in": "r²SCAN+rVV10", "starting_structure": "a calculated one from the Open Quantum Materials Database"}, "values": {"band_gap_eV": 1.32, "gap_type": "direct", "valence_top_at": "zone-boundary point k = (0, 1, 0)", "conduction_bottom_at": "zone-boundary point k = (0, 1, 0)", "least_direct_gap_eV": 1.32, "band_gap_with_spin_orbit_eV": 1.28}, "ground_state": {"method": "r²SCAN+rVV10", "program": "dft", "energy_above_hull_meV_per_atom": 43, "band_gap_eV": 0.88, "band_gap_with_spin_orbit_eV": 0.84, "magnetic_order": "antiferromagnetic"}, "notes_on_the_results": {"notes": ["The gap with spin–orbit coupling is HSE06's, less the 0.04 eV that the coupling takes from the gap in r²SCAN+rVV10 on this structure."]}, "run_times": {"this_property": ["HSE06 single point with band energies (12 atoms, 24 k-points, bands at 2 k-points, spin-polarised): 51 s on 16 vCPUs (Intel Xeon).", "PBEsol+U single point (12 atoms, 10 k-points, spin-polarised): 12 s on 4 vCPUs (Intel Xeon).", "HSE06 single point (12 atoms, 24 k-points, spin-polarised): 47 s on 16 vCPUs (Intel Xeon).", "Together these used 27 vCPU-minutes."]}}